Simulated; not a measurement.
{"formula": "Ag3CrF7", "space_group": "Cm", "property": "band gap", "method": {"name": "HSE06, without phonons or spin–orbit coupling", "program": "dft", "known_error": "In our tests on 44 magnetic insulators of 3d metals, HSE06 missed the measured gap, mostly an edge of absorption, by 0.7 eV on average, and was usually too wide."}, "notes": ["Those differ slightly, which adds to the error of any difference between the runs, and can by itself fail a check.", "The least direct gap is taken within one spin.", "HSE06's band edges were sought on its k-mesh, at points where the ground state's bands lie at or near their edges, and where its own levels pointed to a narrower gap. So a place that symmetry doesn't fix is usually taken from those bands, and is only rough.", "HSE06 can hold up moments and open a false gap in a compound that is really a metal, as many with one d electron or a mixed valence are.", "Coordinates of k are in the reciprocal axes of the conventional cell.", "The remaining notes are on the crystal's structure and ground state.", "r²SCAN+U can choose the wrong magnetic order, or give one to a crystal that really has none."], "caution": "The crystal's structure or ground state is in some doubt; see the notes after the results.", "values": {"band_gap_eV": 0.85, "gap_type": "indirect", "valence_top_at": "Γ", "conduction_bottom_at": "near k = (0.02, 0.65, 0)", "least_direct_gap_eV": 0.98, "least_direct_gap_at": "near k = (0.02, 0.52, 0)", "sizes_of_the_largest_moments_within_atomic_spheres_μB": {"Cr": 2.4, "Ag": 0.3, "F": 0.22}}, "structure": {"cell": {"a": 7.999, "b": 7.411, "c": 5.927, "beta": 122.21}, "sites": [["Ag", "2a", 0, 0, 0], ["Ag", "4b", 0.0055, 0.2529, 0.5635], ["Cr", "2a", 0.5021, 0, 0.0587], ["F", "2a", 0.3536, 0, 0.2243], ["F", "2a", 0.6246, 0, 0.851], ["F", "2a", 0.993, 0, 0.3921], ["F", "4b", 0.1607, 0.3139, 0.2939], ["F", "4b", 0.343, 0.1926, 0.8268]], "relaxed_in": "r²SCAN+U (U = 1 eV on Cr)", "starting_structure": "a calculated one from the Alexandria database"}, "ground_state": {"method": "r²SCAN+U", "program": "dft", "energy_above_hull_meV_per_atom": 29, "band_gap_eV": 0.0, "magnetic_order": "ferrimagnetic"}, "notes_on_the_results": {"notes": ["Both edges belong to the majority spin.", "The structure was relaxed as a metal's, since r²SCAN+U leaves it no gap.", "The remaining notes are on the crystal's structure and ground state.", "Another structure of this formula, one built by analogy with a form of Ag₂NiCrF₇, in space group Cmmm, lies 29 meV per atom below the crystal.", "The ground state's Fermi level lies about 0.2 eV below a gap of about 1.9 eV, with 1 hole between them for every 11 atoms.", "The crystal comes out as a metal with its U, which suits insulators: a U favours moments, and an order of charges or orbitals that would open a gap can be missed."]}, "run_times": {"this_property": ["HSE06 single point with band energies, 2 runs (11 atoms, 100 k-points, spin-polarised): 76 s (bands at 6 k-points) and 1.7 min (bands at 14 k-points) on 16 vCPUs (AMD EPYC).", "PBEsol+U single point, 2 runs (11 atoms, 3×3×3 k-mesh, spin-polarised): 9 s each on 4 vCPUs (AMD EPYC).", "PBEsol+U search for the lowest filling of the orbitals (11 atoms, 3×3×3 k-mesh, spin-polarised, light settings): 20 s on 4 vCPUs (AMD EPYC).", "HSE06 single point with band energies (11 atoms, 100 k-points, bands at 6 k-points, spin-polarised): 4.1 min on 16 vCPUs (AMD EPYC).", "Together these used 1.9 vCPU-hours."]}}